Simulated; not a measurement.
{"formula": "KCeRhS3", "space_group": "P2_1/m", "property": "relaxed structure and formation energy", "method": {"name": "r²SCAN+rVV10", "program": "dft", "known_error": "On compounds with a large volume per atom in our tests, it missed measured formation enthalpies by 0.06 eV per atom and volumes by 1.7% on average. Its competing phases and elements may have used any of our builds. Put on one zero, their energies agreed within 0.13 meV per atom in nine of ten, but about one magnetic run in fifty ended in another state."}, "notes": ["A learned potential took the relaxation's first steps, and DFT finished it. No distortion of lower symmetry was looked for, except any that an order of spins or orbitals brings, so the crystal may be unstable against one.", "The hull is built from a list of measured and predicted phases of these elements, in the same method. Most of those were relaxed by a learned potential and then loosely by DFT, which in a few left the potential's cell as it was.", "In our tests the cohesive energies of 22 transition metals missed by 0.4 eV per atom on average, and a compound carries its elements' errors in proportion.", "The states at the Fermi level are averaged over about 0.1 eV.", "A label such as S1 counts that element's sites, in the structure's order.", "The formation energy is relative to bcc K, fcc Ce, fcc Rh and orthorhombic S₈.", "Our list of phases has no other structure of this formula, so none was compared.", "r²SCAN leaves the 4f electron of trivalent Ce at the Fermi level, which can make an insulator a metal. A partly filled 4f shell has several states in r²SCAN, and a calculation can end in one that is up to 0.1 eV per atom above the lowest.", "The moment on Ce is the spin alone, without the orbital moment, which opposes the spin and is usually larger."], "caution": "Some of these results are doubtful; see the notes after them.", "values": {"formation_energy_eV_per_atom": -1.464, "energy_above_hull_meV_per_atom": 160, "cohesive_energy_eV_per_atom": 4.85, "band_gap_eV": 0.0, "states_at_fermi_level_per_eV_per_atom": 0.46, "unenhanced_sommerfeld_coefficient_mJ_per_K2_per_mol_of_atoms": 1.08, "density_g_per_cm3": 4.15, "volume_Å3_per_atom": 25.21, "magnetic_order": "antiferromagnetic", "kind_of_order_is_decided_in_this_method": true, "net_moment_μB_per_formula_unit": 0.0, "dimensions_of_bonding": 3, "is_polar": false, "nearest_neighbours_Å": {"Rh–S": 2.34, "Ce–S": 2.72, "K–S": 3.2}, "neighbours": {"K": "7 S at 3.20 to 3.33 Å", "Ce": "6 S at 2.72 to 2.81 Å and 2 Rh at 3.32 Å [CeS₆ octahedron, angles 84 to 97°]", "Rh": "4 S (2 at 2.34, 1 at 2.35 and 1 at 2.40 Å), 2 Rh at 2.72 Å and 2 Ce at 3.32 Å [RhS₄ tetrahedron, angles 105 to 119°]", "S1": "1 Rh at 2.40 Å, 2 Ce at 2.72 Å and 3 K (1 at 3.25 and 2 at 3.26 Å)", "S2": "3 Ce (2 at 2.80 and 1 at 2.81 Å) and 2 K at 3.20 Å", "S3": "3 Rh (2 at 2.34 and 1 at 2.35 Å), 1 Ce at 2.76 Å and 2 K at 3.33 Å"}, "shortest_distances_of_other_pairs_Å": {"K–Rh": 3.55}, "lowest_mixture_of_other_formulas": [{"formula": "KCeS2", "space_group": "R-3m", "share_of_atoms": 0.667, "formation_energy_eV_per_atom": -2.144, "structure_is_from": "the Materials Project"}, {"formula": "Rh17S15", "space_group": "Pm-3m", "share_of_atoms": 0.232, "formation_energy_eV_per_atom": -0.563, "structure_is_from": "the Materials Project"}, {"formula": "Rh3S4", "space_group": "C2/m", "share_of_atoms": 0.101, "formation_energy_eV_per_atom": -0.633, "structure_is_from": "the Materials Project"}], "energy_above_that_mixture_meV_per_atom": 160}, "structure": {"cell": {"a": 8.633, "b": 4.017, "c": 9.03, "beta": 104.96}, "sites": [["K", "2e", 0.1897, 0.25, 0.2291], ["Ce", "2e", 0.6759, 0.25, 0.1632], ["Rh", "2e", 0.0856, 0.25, 0.5848], ["S", "2e", 0.1181, 0.25, 0.8574], ["S", "2e", 0.5515, 0.25, 0.8436], ["S", "2e", 0.8072, 0.25, 0.4759]], "relaxed_in": "r²SCAN+rVV10", "before_relaxation": {"source": "a calculated one from the Alexandria database", "space_group": "P2_1/m", "cell": {"a": 8.721, "b": 4.048, "c": 9.227, "beta": 105.68}, "sites": [["K", "2e", 0.1921, 0.25, 0.2303], ["Ce", "2e", 0.6768, 0.25, 0.1618], ["Rh", "2e", 0.0853, 0.25, 0.5867], ["S", "2e", 0.1215, 0.25, 0.8564], ["S", "2e", 0.5484, 0.25, 0.8473], ["S", "2e", 0.806, 0.25, 0.4702]]}}, "notes_on_the_results": {"notes": ["Through its 6 S, Ce shares edges with 4 Ce and 2 Rh, and a corner with 1 Rh. Through its 4 S, Rh shares edges with 2 Ce and 2 Rh, and corners with 1 Ce and 2 Rh (Rh–S–Rh 119°). That count leaves out K.", "Only some starts reach its moments, and DFT often gives such a metal moments that the real one lacks, so this one's may not be real."]}, "run_times": {"relaxation_and_ground_state": ["The learned potential PET-MAD, first guess at the structure, which DFT may not use (12 atoms): 10 s on 4 vCPUs (Intel Xeon).", "r²SCAN+rVV10 single point (12 atoms, 36 k-points, spin-polarised): 31 s on 4 vCPUs (Intel Xeon).", "r²SCAN+rVV10 single point, 19 runs: from 11 s (12 atoms, 150 k-points, light settings) to 86 s (24 atoms, 80 k-points, spin-polarised, light settings) on 16 vCPUs (Intel Xeon), summing to 11 min.", "r²SCAN+rVV10 relaxation, 5 runs: from 20 s (12 atoms, 144 k-points, 5 steps) to 3.4 min (24 atoms, 72 k-points, spin-polarised, 6 steps) on 16 vCPUs (Intel Xeon), summing to 8.2 min.", "r²SCAN+rVV10 single point with band energies (24 atoms, 144 k-points, bands at 135 k-points, spin-polarised): 3.0 min on 16 vCPUs (Intel Xeon).", "Together these used 5.9 vCPU-hours."]}}